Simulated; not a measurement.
{"step": "NH* → H* + N*", "face": "Mo₃Si(110)", "about": "Part of a network of reactions for the thermal atomic layer deposition of Mo3Si on itself. The slab was cut from the crystal at rev-vdW-DF2's lattice (a = 4.891 Å), and is 6.7 Å thick, with its lowest 44% of atoms held and Si outermost. In rev-vdW-DF2 it had the lowest surface energy of 15 endings of 5 low-index faces that aren't polar, each in its smallest cell, at chemical potentials midway between those of the film's equilibria with its two neighbouring solids. In rev-vdW-DF2's tests of this slab with Cl, CO and an adatom, a finer k-mesh than the energies' moved an energy of adsorption by up to 0.008 eV (0.5%), a wider cell (where the site was the same) by 0.005 eV (0.3%), and more held layers by 0.05 eV (3.1%), where the percentages are of those energies' mean size.", "method": "Plane-wave PAW DFT in our DFT code. rev-vdW-DF2 made the structures and vibrations, from starts that learned potentials proposed, and r²SCAN+rVV10, optB88-vdW and RPBE are single points on those structures. optB88-vdW is close kin to rev-vdW-DF2, so their agreement shows little, and RPBE has no dispersion, so it binds large fragments too weakly. A star marks what is adsorbed. Each fragment is alone in its cell on a clean face, where a film that grows is crowded and rough. Energies are electronic, with no zero-point energy unless they say so. The slab is Mo48Si24, with its lowest 32 atoms held, in a cell of 1.35 nm² by 22.5 Å, with a dipole correction. Its k-mesh is 2×2 shifted for structures and 3×3 shifted for energies, which are extrapolated from a Gaussian smearing of 0.2 eV. Each energy had a search for lower electronic states. rev-vdW-DF2's also tested for a magnet, and the other methods have spin only where it found one. Wavenumbers are with the slab held still, so by the reduced mass the stretch of a bond to one of its atoms is too low, by up to about half where that atom is much the lighter. Reactants and products are each at their lowest found, and apart, from runs that aren't among those timed here. Atoms count as bonded within 1.22 times the sum of their covalent radii plus 0.1 Å, and hollows of different stacking aren't told apart.", "search": "The learned potential PET-MAD began 18 scans and 40 guesses with the bonds half made, and refined the lowest, which it also tried at 24 other places. Another learned potential climbed from 32 copies of the lowest tops. DFT tried 2 of the lowest paths, and a lower one may exist. Moves between sites and conformers are taken to be faster than the step. One calculator jumped between all these structures, which is the likely cause of any warning on its trajectory's energy.", "known_errors": ["Against 15 barriers of small molecules on Ru, Rh, Ir and NiAl, derived from measurements (three are those of functionals that match molecular beams, one of them RPBE), the mean absolute error was 0.41 eV (46% of the mean size) in rev-vdW-DF2, 0.50 (55%) in r²SCAN+rVV10, 0.35 (39%) in optB88-vdW and 0.16 (18%) in RPBE. On average rev-vdW-DF2 put the 7 from the gas 0.56 eV (77%) too low, the 5 splittings on the surface 0.29 eV (31%) too low and the 3 recombinations 0.28 eV (22%) too high. In rev-vdW-DF2, 29 differences between them of over 0.2 eV (0.87 on average) were 58% off, and 86% had the right sign. So rev-vdW-DF2 missed our pass mark (0.2 eV and 25%, with differences under 50% off and 85% right in sign). RPBE met it. Trends between faces are barely tested. No measured case had a halogen, a precursor or a large ligand, or was on Mo or a silicide.", "A random 162 steps were searched again on PET-MAD alone, about three times as hard and from another seed. In rev-vdW-DF2 its top was over 0.1 eV lower (about 14% of a typical barrier) in 24, and that much higher in 11. Only 10 of the lower ones were converged saddles that lead to the products, and those were at most 0.5 eV lower.", "As a test of the program alone, VASP made r²SCAN+rVV10 single points on the same structures for 1099 steps of smaller fragments without spin. Its barriers differed from our DFT code's by a mean 0.004 eV (0.6% of their mean size), and by at most 0.03."], "outcome": "The top is a saddle that was converged on DFT's forces, with a negative curvature along its mode. DFT relaxations from its two sides gave the structures before and after it. Those could stop at 0.05 eV/Å, so either may be a shelf and no true minimum.", "top_above_the_reactants_eV": {"rev-vdW-DF2": 1.43, "r²SCAN+rVV10": 1.51, "optB88-vdW": 1.47, "RPBE": 1.43, "range": "0.08 eV, 5% of their mean size (0.08 eV without RPBE)"}, "reaction_energy_eV": {"rev-vdW-DF2": 0.76, "r²SCAN+rVV10": 0.81, "optB88-vdW": 0.79, "RPBE": 0.8, "range": "0.05 eV, 6% of their mean size (0.05 eV without RPBE)", "signs": "agree"}, "rates": {"about": "By transition-state theory, at kT/h over the highest in free energy of the top and the two sides, with no tunnelling, diffusion or count of equivalent paths. Where two fragments meet, a constant is per site, and is to be multiplied by both coverages. The adsorbate's atoms vibrate harmonically on a rigid slab, with imaginary modes and those under 50 cm⁻¹ raised to that, which understates the entropy of what is loosely bound.", "°C": [200, 300, 400], "forward": {"rev-vdW-DF2_zero_point_change_to_the_top_eV": -0.18, "rev-vdW-DF2_prefactor_over_the_top_at_300_°C_per_s": "1.0e+13", "log10_rate_constant_per_s": {"rev-vdW-DF2": [-0.4, 2.0, 3.7], "r²SCAN+rVV10": [-1.2, 1.4, 3.2], "optB88-vdW": [-0.8, 1.7, 3.4], "RPBE": [-0.3, 2.1, 3.8], "range": [0.9, 0.7, 0.6], "range_without_RPBE": [0.8, 0.6, 0.5]}}, "backward": {"rev-vdW-DF2_zero_point_change_to_the_top_eV": -0.08, "rev-vdW-DF2_prefactor_over_the_top_at_300_°C_per_s": "1.2e+13", "log10_rate_constant_per_s": {"rev-vdW-DF2": [6.7, 7.9, 8.7], "r²SCAN+rVV10": [6.4, 7.6, 8.5], "optB88-vdW": [6.5, 7.7, 8.6], "RPBE": [7.1, 8.2, 9.0], "range": [0.7, 0.6, 0.5], "range_without_RPBE": [0.3, 0.3, 0.2]}}}, "in_rev-vdW-DF2": {"apart": {"NH*": "N to 2 Mo and 1 Si", "H*": "H to 3 Mo", "N*": "N to 2 Mo and 1 Si"}, "along_the_path": {"before": {"eV_against_the_top_on_the_structures_mesh": -1.42, "parting_N1–H2_Å": 1.02, "bonded": "N to 2 Mo and 1 Si"}, "top": {"eV_against_the_top_on_the_structures_mesh": 0.0, "parting_N1–H2_Å": 1.46, "bonded": "N to 2 Mo and 1 Si; H to 1 Mo and 1 Si"}, "after": {"eV_against_the_top_on_the_structures_mesh": -0.6, "parting_N1–H2_Å": 2.43, "bonded": "N to 2 Mo and 1 Si; H to 1 Mo and 1 Si"}}, "at_the_top": {"bonds_to_the_slab_Å": {"N1–Si(s)": [1.77], "N1–Mo(s)": [2.03, 2.3], "H2–Si(s)": [1.86], "H2–Mo(s)": [1.96]}, "bader_charge_e": -1.52, "bader_charges_e": {"N1": -1.48, "H2": -0.04}, "work_function_eV": {"clean": 4.7, "with_it": 4.82}, "d_band_centre_of_the_bonded_atoms_when_clean_eV": -0.28, "largest_move_of_a_slab_atom_Å": 0.16, "wavenumbers_cm-1": "1317i 291 437 577 739 1143", "structure_Å": "N1 0.00 0.00 0.88; H2 -1.03 -1.03 1.04; Mo(s) -0.13 -1.81 -0.52; Mo(s) -0.86 1.13 -0.57; Si(s) 1.56 0.24 0.07; Si(s) -2.59 -1.11 0.03"}}, "run_times": ["a search for a fragment's poses with the learned potential PET-MAD (74 atoms): 86 s on 16 vCPUs (AMD EPYC).", "a search for a step's saddles with the learned potential PET-MAD (74 atoms): 346 s on 16 vCPUs (Intel Xeon).", "rev-vdW-DF2 search for a saddle and its ends in our DFT code, with the learned potential PET-MAD choosing the steps (74 atoms): 536 s on 16 vCPUs (AMD EPYC).", "rev-vdW-DF2 relaxation of a slab in our DFT code (72 atoms): 31 s on 16 vCPUs (AMD EPYC).", "rev-vdW-DF2 single point on a slab in our DFT code, with a search for lower electronic states, 3 runs (72 to 74 atoms): 19 to 370 s each on 16 vCPUs (AMD EPYC, Intel Xeon).", "r²SCAN+rVV10 single point on a slab in our DFT code, with a search for lower electronic states, 2 runs (72 to 74 atoms): 95 to 140 s each on 16 vCPUs (AMD EPYC).", "optB88-vdW single point on a slab in our DFT code, with a search for lower electronic states, 2 runs (72 to 74 atoms): 30 to 100 s each on 16 vCPUs (AMD EPYC, Intel Xeon).", "RPBE single point on a slab in our DFT code, with a search for lower electronic states, 2 runs (72 to 74 atoms): 31 to 39 s each on 16 vCPUs (AMD EPYC).", "searches for saddles and their ends with a learned potential, and not DFT (74 atoms): 6 s on one shared H100.", "rev-vdW-DF2 force constants of an adsorbate by finite differences in our DFT code (74 atoms): 281 s on 16 vCPUs (Intel Xeon)."]}